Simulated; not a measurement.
{"material": "A free film of tetragonal (P4₂/nmc) HfO2 with (101) faces, 8 layers of cations thick, at its crystal's own lattice, with 4 × (O replaced by 2 F) on each face of the cell", "series": ["A free film of tetragonal (P4₂/nmc) HfO2 with (101) faces, 8 layers of cations thick, at its crystal's own lattice, with both faces ended alike. What changes is the ending.", "A free film of tetragonal (P4₂/nmc) HfO2 with (101) faces, at its crystal's own lattice, with 4 × (O replaced by 2 F) on each face of the cell. What changes is the thickness.", "A free film of HfO2 with faces that come from the fluorite cube's {111}, 8 layers of cations thick, at its crystal's own lattice, with 4 × (O replaced by 2 F) on each face of the cell. What changes is the phase and its face.", "A free film of a compound in the phase tetragonal (P4₂/nmc) with (101) faces, 8 layers of cations thick, at its crystal's own lattice, with 4 × (O replaced by 2 F) on each face of the cell. What changes is the compound."], "method": "Plane-wave PAW DFT in VASP 6.6.1, with static nuclei and a 600 eV cutoff, on a neutral periodic film of Hf32O56F16 with 14 Å of vacuum and a dipole correction. It was cut from the crystal's r²SCAN+rVV10 structure (indexed on a cell of 3.565, 3.565 and 5.157 Å at 90.0°, 90.0° and 90.0°), with a face of 7.131 × 7.212 Å at 60.4°. Energies are on a 1×2 k-mesh that is shifted off Γ. Levels are on a 2×2 one with Γ, which can miss a band's edge, and so are HSE06's energies, as differences from r²SCAN+rVV10's. One-shot HSE06 is HSE06's energy and levels on r²SCAN+rVV10's orbitals, without self-consistency. There is no vibrational energy, substrate or electrode. The learned potential PET-MAD, with an electrostatic term of ours, relaxed 699 arrangements of a face on 1 cut of the crystal, with the inside held, and then 90 whole films. It also relaxed 45 starts made from the forms that like films take at another thickness or strain, in a smaller cell or in a like compound. This film comes from such a start. With steps from PET-MAD, r²SCAN+rVV10 relaxed 15 structures, and this is the lowest that keeps the phase. The others ended +0.01, +0.23, +0.23, +0.32, +0.47, -0.56, -0.86, +0.99, +1.16, +1.23, -1.25, -1.26, -1.29 and -1.30 eV from it. One that only DFT keeps may have little or no barrier against leaving its phase. No larger cell was searched, and no other phase unless this film or a like one fell into it. Every atom was free, with no symmetry. The other functionals' values are single points on that structure and on its crystal's. By our own marks, a film keeps its phase if at most a twentieth of its middle layers' bonds break, as few are new, and as vectors they lie within 0.3 Å of the crystal's on average, and keep 40% of the differences between their lengths. A bond that moves by over 1.2 Å counts as broken.", "known_errors": ["We have no measured energy for this sort of ending.", "The crystals' ionisation energies in HSE06, one-shot or self-consistent, against 9 from photoemission on oxides and GaN: 7% off on average (our mark is 10%), and 3 are too large in size; the changes between them are 71% off (mark 50%), and 24 of 27 go the right way. This missed our marks.", "A search with twice the effort, from another seed, found a lower form, by over 0.02 J/m², in 3 of 34 films with an ending or moved ions that keep their phase. The largest gain was 0.09 J/m², or 8% of their mean surface energy.", "The records give the forms so found, but a film with no such start may have missed as much.", "In PBEsol, Quantum ESPRESSO's energies for each area differ from VASP's by 1.1% on average, in 82 of our bare films.", "On average over the 348 of our bare HfO2 films that had both, one-shot HSE06 differs from self-consistent HSE06 by 0.3% in the energy for each area, +0.05 eV (+0.6%) in the ionisation energy and +0.13 eV (+2.5%) in the gap.", "Another code, our DFT code, with its own PAW files, puts the polar, antipolar and tetragonal crystals' r²SCAN+rVV10 energies over the monoclinic's within 2.1 meV per cation of VASP's, and within 3.5%."], "doubts": ["It was cut through a plane of cations, which left at least one face grooved or stepped, with its outer plane only partly filled. Its layers here are equal groups of cations in order of their heights as cut, and one may span two planes.", "Some of these results are doubtful; see the notes after them."], "thickness_at_the_crystal's_density_nm": 2.35, "r²SCAN+rVV10_phase": "Of the 176 bonds that its middle has as cut, it has broken 2, and it has made 0 new. As vectors they lie 0.07 Å from the crystal's, and have 99% of the differences between their lengths. The coordination there is 6.9. So it keeps its phase. It is only metastable, as another film that was found lies 1.30 eV a cell (40 meV per cation) lower in r²SCAN+rVV10, at the same lattice. Of the 176 bonds that that one's middle has as cut, it has broken 22, and it has made 0 new. As vectors they lie 0.39 Å from the crystal's, and have 131% of the differences between their lengths. The coordination there is 6.3. So it has left its phase, as it was cut. Of the compound's crystals that we calculated, each turned and strained to fit, the nearest to its middle is tetragonal (P4₂/nmc), with the atoms a root-mean-square 0.31 Å off, and the next is non-polar orthorhombic (Pbcn), at 0.36 Å. That is no close fit.", "energies": {"about": "The film's energy over that of its crystal and the gases, for the area of its two faces, so it's their mean. The cell takes up 16 HF and gives off 8 H2O, as free molecules at 0 K.", "surface_energy_J_per_m2": {"r²SCAN+rVV10": -1.035, "r²SCAN": -1.234, "PBEsol": -1.0, "LDA": -1.111, "one-shot HSE06": -1.118}, "the_compound's_usual_phase": "monoclinic (P2₁/c)", "the_film's_energy_over_that_phase's_crystal_and_the_gases_meV_per_cation": {"r²SCAN+rVV10": -52.8, "r²SCAN": -67.7, "PBEsol": -39.5, "LDA": -79.2, "one-shot HSE06": -39.5}, "its_own_crystal's_part_of_that_meV_per_cation": {"r²SCAN+rVV10": 127.8, "r²SCAN": 147.5, "PBEsol": 134.8, "LDA": 114.6, "one-shot HSE06": 155.5}, "coverage": "8.95 × (O replaced by 2 F) per nm²", "energy_of_the_change_from_the_bare_film_eV": {"for": "each (O replaced by 2 F)", "r²SCAN+rVV10": -1.809, "r²SCAN": -1.78, "PBEsol": -1.563, "LDA": -1.802, "one-shot HSE06": -1.618, "methods_agree_on_the_sign": "yes"}}, "r²SCAN+rVV10_stress": {"about": "The film's stress beyond its crystal's, as the mean of its two faces. It's positive where a face would shrink, and x is along the cell's first axis.", "surface_stress_N_per_m": {"xx": -1.35, "yy": -2.65, "xy": -0.31}}, "levels_eV": {"the_top's_vacuum_over_the_bottom's": {"r²SCAN+rVV10": -0.01, "r²SCAN": -0.01, "PBEsol": -0.01, "LDA": -0.01}, "about_the_edges": "Against the vacuum beside each face. The film's own edges are its last filled and first empty levels, wherever in the film they lie. The crystal's edges are those of the bulk, placed by the mean potential at the middle layers' cations, so they leave out surface states and confinement.", "the_film's_own_edges": {"r²SCAN+rVV10": {"top": {"ionisation_energy": 9.08, "electron_affinity": 3.85}, "bottom": {"ionisation_energy": 9.09, "electron_affinity": 3.86}, "gap": 5.23}, "one-shot HSE06": {"top": {"ionisation_energy": 9.8, "electron_affinity": 3.38}, "bottom": {"ionisation_energy": 9.81, "electron_affinity": 3.39}, "gap": 6.42}}, "the_crystal's_edges": {"r²SCAN+rVV10": {"top": {"ionisation_energy": 9.09, "electron_affinity": 3.91}, "bottom": {"ionisation_energy": 9.1, "electron_affinity": 3.92}, "gap": 5.18}, "one-shot HSE06": {"top": {"ionisation_energy": 9.8, "electron_affinity": 3.45}, "bottom": {"ionisation_energy": 9.81, "electron_affinity": 3.46}, "gap": 6.35}}, "change_in_the_crystal's_ionisation_energy_from_the_bare_film_as_the_faces'_mean": {"r²SCAN+rVV10": 1.45, "one-shot HSE06": 1.45, "methods_agree_on_the_sign": "yes"}}, "r²SCAN+rVV10_structure": {"about": "Coordinations are Hoppe's effective ones, with their weighted bond lengths. An anion's charge is Bader's, with its hydrogens'. A face's anions are those down to 1.2 Å under its outer layer of cations.", "space_group_within_0.05_A": "P1", "its_cut_leaves_two_like_faces": true, "the_crystal": {"coordination": 6.8, "bond_A": 2.143, "bader_charge_e": 2.68, "anions": ["8 O on 4 cations at 2.21 Å, -1.34 e"]}, "layers_of_cations_from_the_top": {"coordination": [6.3, 6.8, 6.9, 6.8, 6.8, 6.9, 6.9, 6.3], "bond_A": [2.066, 2.131, 2.146, 2.146, 2.146, 2.148, 2.138, 2.077], "bader_charge_e": [2.72, 2.68, 2.68, 2.68, 2.68, 2.68, 2.69, 2.73]}, "each_face's_anions_and_any_foreign_ones_inside": {"top": ["2 F on 1 cation at 1.89 Å, -0.67 e", "5 F on 2 cations at 2.12 Å, -0.74 e", "1 F on 3 cations at 2.17 Å, -0.77 e", "3 O on 3 cations at 2.08 Å, -1.27 e", "1 O on 4 cations at 2.20 Å, -1.32 e"], "bottom": ["2 F on 1 cation at 1.89 Å, -0.67 e", "5 F on 2 cations at 2.12 Å, -0.74 e", "1 F on 3 cations at 2.18 Å, -0.77 e", "3 O on 3 cations at 2.10 Å, -1.29 e", "1 O on 4 cations at 2.18 Å, -1.33 e"]}, "cell_A": [[7.131, 0.0, 0.0], [3.565, 6.269, 0.0], [0.0, 0.0, 40.6]], "fractional_positions": {"F": "0.5332 0.1369 0.8278; 0.0161 0.7517 0.8185; 0.1233 0.2929 0.8121; 0.6397 0.7820 0.7911; 0.2358 0.9936 0.7682; 0.7076 0.0881 0.7656; 0.8483 0.4050 0.7621; 0.9590 0.0995 0.7221; 0.6107 0.2597 0.2755; 0.7407 0.9665 0.2340; 0.8555 0.2836 0.2331; 0.3331 0.3616 0.2306; 0.9417 0.5714 0.2041; 0.4469 0.0688 0.1863; 0.5586 0.6071 0.1835; 0.0419 0.1956 0.1722", "Hf": "0.9722 0.5794 0.7880; 0.4279 0.1136 0.7861; 0.2709 0.4604 0.7181; 0.2971 0.9165 0.7163; 0.7579 0.9567 0.7146; 0.7565 0.4501 0.7134; 0.1057 0.2839 0.6450; 0.1079 0.7741 0.6432; 0.6082 0.2734 0.6428; 0.6062 0.7842 0.6426; 0.9480 0.1051 0.5718; 0.4456 0.6062 0.5715; 0.9485 0.6000 0.5712; 0.4470 0.1041 0.5708; 0.7862 0.9286 0.4993; 0.2864 0.9266 0.4992; 0.2859 0.4291 0.4992; 0.7868 0.4271 0.4989; 0.1259 0.2508 0.4272; 0.6221 0.7554 0.4271; 0.1259 0.7508 0.4268; 0.6239 0.2513 0.4268; 0.9614 0.5759 0.3564; 0.9595 0.0804 0.3553; 0.4624 0.5781 0.3545; 0.4625 0.0746 0.3534; 0.8073 0.4054 0.2843; 0.8070 0.8966 0.2837; 0.2763 0.4358 0.2824; 0.2861 0.9076 0.2819; 0.1421 0.2404 0.2129; 0.6130 0.7867 0.2110", "O": "0.2762 0.4131 0.7680; 0.9421 0.6963 0.7422; 0.4466 0.6260 0.7339; 0.4415 0.0879 0.7294; 0.5916 0.2962 0.7003; 0.0683 0.3630 0.6996; 0.6388 0.7539 0.6952; 0.1270 0.7537 0.6937; 0.2721 0.9860 0.6667; 0.7639 0.9742 0.6637; 0.7805 0.4167 0.6589; 0.2928 0.4211 0.6559; 0.9260 0.6380 0.6291; 0.4236 0.6531 0.6281; 0.9682 0.0773 0.6226; 0.4634 0.0787 0.6214; 0.0987 0.3048 0.5932; 0.6014 0.3066 0.5927; 0.1267 0.7399 0.5860; 0.6304 0.7410 0.5858; 0.2661 0.9660 0.5569; 0.7655 0.9702 0.5566; 0.2998 0.4028 0.5499; 0.8021 0.4020 0.5497; 0.4365 0.6293 0.5208; 0.9366 0.6297 0.5206; 0.4676 0.0635 0.5139; 0.9685 0.0650 0.5135; 0.6037 0.2912 0.4847; 0.1058 0.2916 0.4844; 0.6372 0.7263 0.4776; 0.1387 0.7262 0.4776; 0.7747 0.9534 0.4486; 0.2740 0.9527 0.4485; 0.8075 0.3858 0.4418; 0.3053 0.3905 0.4413; 0.9406 0.6153 0.4124; 0.4450 0.6153 0.4123; 0.9752 0.0510 0.4055; 0.4760 0.0505 0.4054; 0.1177 0.2763 0.3763; 0.6081 0.2775 0.3762; 0.1465 0.7071 0.3704; 0.6411 0.7195 0.3691; 0.2746 0.9368 0.3409; 0.7879 0.9382 0.3397; 0.8097 0.3807 0.3352; 0.3154 0.3776 0.3323; 0.9421 0.5978 0.3050; 0.4611 0.6053 0.3030; 0.4941 0.0076 0.2991; 0.9692 0.0616 0.2975; 0.1268 0.2693 0.2696; 0.1290 0.7275 0.2654; 0.6782 0.6798 0.2577; 0.3099 0.9405 0.2322"}}, "notes_on_the_results": {"doubts": ["Any faces with which it leaves its phase are passed over, so its faces needn't be those that it has at other thicknesses.", "It lies on another cut of the crystal than the one that breaks the fewest bonds, on which it ended higher or left its phase. Like films may lie on either cut, and a difference between them can be mainly due to that.", "The bare film that its change counts from lies on another cut of the crystal, so that change includes rearranging the film from one cut to the other.", "No barrier towards the lower film was calculated, so this one may only rest on a shoulder on the way there."]}, "run_times": ["a crystal's r²SCAN+rVV10 relaxation in VASP, with steps from PET-MAD, 6 runs (12 atoms): 264 to 519 s each on 8 vCPUs (AMD EPYC).", "a search of the faces with the learned potential PET-MAD, 5 runs (96 to 104 atoms): 254 to 664 s each on 16 vCPUs (AMD EPYC, Intel Xeon).", "a film's r²SCAN+rVV10 relaxation in VASP, with steps from PET-MAD, 44 runs (96 to 104 atoms): 706 to 11,680 s each on 32 vCPUs (AMD EPYC, Intel Xeon).", "relaxations with the learned potential PET-MAD, 8 runs (96 to 104 atoms): 78 to 359 s each on 8 vCPUs (AMD EPYC, Intel Xeon).", "a film's single points in VASP, in r²SCAN+rVV10, r²SCAN, PBEsol and the LDA, with Bader's charges by critic2, 2 runs (96 to 104 atoms): 2,080 to 2,965 s each on 32 vCPUs (AMD EPYC).", "a film's one-shot HSE06 single point in VASP, after one in r²SCAN+rVV10, 2 runs (96 to 104 atoms): 2,142 to 2,663 s each on 32 vCPUs (AMD EPYC, Intel Xeon).", "a crystal's single points in VASP, in r²SCAN+rVV10, r²SCAN, PBEsol and the LDA, with Bader's charges by critic2, 2 runs (12 atoms): 244 to 288 s each on 8 vCPUs (AMD EPYC).", "a crystal's one-shot HSE06 single point in VASP, after one in r²SCAN+rVV10, 3 runs (12 atoms): 135 to 234 s each on 8 vCPUs (AMD EPYC).", "a crystal's r²SCAN+rVV10 relaxation in VASP, with steps from PET-MAD, 3 runs (12 to 24 atoms): 415 to 482 s each on 16 vCPUs (AMD EPYC).", "a crystal's single points in VASP, in r²SCAN+rVV10, r²SCAN, PBEsol and the LDA, with Bader's charges by critic2 (12 atoms): 176 s on 16 vCPUs (AMD EPYC).", "a molecule's r²SCAN+rVV10 relaxation in VASP, and its single points in the other functionals, 2 runs (2 to 3 atoms): 457 to 496 s each on 16 vCPUs (AMD EPYC)."]}